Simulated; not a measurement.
{"formula": "Rb2SrCaCl6", "space_group": "P2_1/c", "property": "refractive index and optical absorption", "method": {"name": "r²SCAN+rVV10 by independent particles, moved to HSE06's gap, without excitons, local fields, phonons or spin–orbit coupling", "program": "dft", "known_error": "In our tests on 54 crystals with direct gaps over 1.2 eV, it missed the refractive index measured below the gap by 3% on average, while Abbe numbers were about a quarter too high, and absorption near the edge was often only half the measured."}, "notes": ["The onsets rest on HSE06's gap, which is too narrow in such halides, and leave out excitons, which lower a real edge and so take back part of that error. In our tests on five, that gap lay from 1.5 eV under the measured edge of absorption to 0.3 above it.", "The remaining notes are on the crystal's structure and ground state.", "The gap of a halide in r²SCAN+rVV10 is typically 25 to 35% too narrow, by our tests."], "values": {"refractive_index_at_long_wavelengths": 1.62, "electronic_permittivity": 2.62, "refractive_index_at_589_nm": 1.64, "birefringence_at_long_wavelengths": 0.002, "birefringence_at_589_nm": 0.002, "abbe_number": 48, "onset_of_direct_absorption_at_1_per_μm_eV": 6.92, "onset_above_band_gap_eV": 0.03, "onset_of_direct_absorption_at_10_per_μm_eV": 7.56, "direct_absorption_at_589_nm_per_μm": 0, "efficiency_of_an_ideal_solar_cell_0.5_μm_thick_by_direct_absorption_percent": 0.0}, "structure": {"cell": {"a": 7.417, "b": 7.785, "c": 13.025, "beta": 124.5}, "sites": [["Rb", "4e", 0.2719, 0.0673, 0.7506], ["Sr", "2a", 0, 0, 0], ["Ca", "2d", 0.5, 0, 0.5], ["Cl", "4e", 0.165, 0.0236, 0.2569], ["Cl", "4e", 0.2487, 0.6936, 0.0466], ["Cl", "4e", 0.3594, 0.2064, 0.048]], "relaxed_in": "r²SCAN+rVV10", "starting_structure": "a calculated one from the Alexandria database"}, "ground_state": {"method": "r²SCAN+rVV10", "program": "dft", "energy_above_hull_meV_per_atom": 19, "magnetic_order": "none"}, "notes_on_the_results": {"notes": ["Every transition is moved up by 0.74 eV, which makes the least direct gap 6.90 eV, as in HSE06. That is also its band gap.", "The transition across r²SCAN+rVV10's least direct gap, at Γ, is allowed: its Kane energy 2|p|²/m is 7.97 eV, as a mean over polarisations. That is summed over the 3 transitions within about 0.03 eV of the lowest.", "The polarisations' onsets lie close together: their spread, from where one reaches 1 per μm to where all do, is 0.02 eV.", "Up to 14 eV, the mean ε₂, smoothed by 0.1 eV, has peaks of 3.8 at 8.6 eV, 4.0 at 9.5 eV and 2.7 at 11.7 eV."]}, "run_times": {"this_property": ["HSE06 single point with band energies (20 atoms, 8 k-points, bands at 5 k-points): 32 s on 16 vCPUs (Intel Xeon).", "r²SCAN+rVV10 single point with independent-particle optics (20 atoms, 36 k-points, 217 bands, k·p interpolation between the k-points): 55 s on 16 vCPUs (Intel Xeon).", "r²SCAN+rVV10 single point with independent-particle optics (20 atoms, 36 k-points, 1 k-point for the optics, 87 empty bands): 19 s on 16 vCPUs (Intel Xeon).", "Together these used 28 vCPU-minutes."]}}